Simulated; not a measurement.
{"material": "Im-3m W(110) on Cmcm ZrSi₂(010)", "family": "joints between two conductors", "design": {"substrate": "ZrSi2", "film": "W", "fit": 1}, "method": "One abrupt interface between two stoichiometric slabs in vacuum, at 0 K, with the film strained to the substrate. Indices are on the axes of each space group's standard setting. Each crystal was relaxed beforehand in r²SCAN+rVV10 in VASP. The learned potential PET-MAD ranked its faces and endings, and with D3 chose the arrangement, and but for magnetic metals and some other magnets set the film's thinning and inner displacements and each slab's far face, which DFT holds as they are. r²SCAN+rVV10 in our DFT code (PAW, 480 eV, dipole correction) relaxed up to 6 Å on each side of the interface, and the same atoms of each slab alone, for up to three pairs of endings. The values are those of the pair with the highest work of separation less the cost of its two cuts, which is the potential's less what the bare slabs gain in DFT.", "check_against_measurements": {"summary": "The works were compared with published values for 30 pairs. The 6 pairs of solid elements, whose values rest on estimated surface energies, were 0.27 J/m² off (root mean square), but the 24 of a metal on a carbide, nitride or boride, mostly measured as liquid drops and then raised by 28% (the median by which the solid metals' calculated surface energies exceed their liquids' measured surface tensions), were 1.3 J/m² too high on average, and their differences hardly beat predicting none (1.15 against 1.26 J/m²). The work functions of 41 faces, nearly all of elements, were 0.31 eV off, and 0.11 eV too low on average. Works between other compounds, and the distance, are unchecked. About a fifth of the library was added after this comparison: most of its magnets, ordered alloys and semimetals, every crystal of over 24 atoms, and those with Pr, Nd or a noble gas.", "properties": {"work of separation": {"bar": "missed, with an error in a change of 1.18 J/m², against a bar of 0.45 and 1.44 for predicting no change", "least_change_taken_as_resolved": "1.45 J/m²"}, "contact potential": {"bar": "missed, with an error in a change of 0.41 eV, against a bar of 0.30 and 0.82 for predicting no change", "least_change_taken_as_resolved": "0.45 eV"}}}, "warnings": ["Nothing tests how far the two crystals would react in time, or whether this interface could be grown. Other faces, endings or oxygen contents can give very different values."], "substrate": {"formula": "ZrSi2", "space_group": "Cmcm", "lattice_lengths_A": [3.682, 14.811, 3.664], "face": "(010)", "cells_in_the_ending": 1, "outer_planes_before_relaxing": "Si₂, Zr at 2.1 Å, Si at 2.9 Å", "on_the_relaxed_bare_face": "each element's outermost atom lies at a depth of 0.0 Å for Si and 2.2 Å for Zr", "bare_work_function_eV": 5.44}, "film": {"formula": "W", "space_group": "Im-3m", "lattice_lengths_A": [3.159, 3.159, 3.159], "face": "(110)", "cells_in_the_ending": 1, "outer_planes_before_relaxing": "W, W at 2.2 Å", "note": "The lattice lengths are the unstrained crystal's, and the bare levels the strained film's.", "bare_work_function_eV": 5.08}, "fit": "10 cells of W(110) on 5 of ZrSi₂(010), with [1-1-3] along [101], in 67.4 Å² and 120 atoms; the film is strained by −0.7% and −3.7% in the plane and +1.9% along its normal", "values": {"work_of_separation_J_per_m2": 5.0, "shortest_distance_across_A": 2.49, "contact_potential_eV": -0.36}, "standard_errors": {"work_of_separation_J_per_m2": 0.24, "contact_potential_eV": 0.58, "shortest_distance_across_A": 0.04}, "definitions": {"work_of_separation_J_per_m2": "The energy to part the interface into two relaxed slabs, with the film still strained.", "shortest_distance_across_A": "The shortest distance between an atom of the substrate and one of the film.", "contact_potential_eV": "The film's work function less the substrate's, on the bare faces that join.", "standard_errors": "Rough allowances for tied endings, a field in a slab, charge in r²SCAN's bands or a semimetal's gap on the k-mesh. They aren't statistical, and leave out the method's own error."}, "search": ["the learned potential PET-MAD, with D3's dispersion, relaxed 30 placings of 3 pairs of endings, and has a work of separation of 5.05 J/m² for this one", "ZrSi₂ ends, before relaxing and in one cell of its face, in Si₂, Zr at 2.1 Å, Si at 2.9 Å"], "other_endings": ["in the same DFT with ZrSi₂ ending in Si, Zr at 0.8 Å, Si₂ at 2.9 Å, which ranks 0.37 J/m² behind: contact potential +0.81 eV and work of separation 4.51 J/m², with a bare work function of 4.27 eV for ZrSi₂ and W–Si nearest across (its joined cell's furthest atom, of Si, moved 0.36 Å)", "in the same DFT with ZrSi₂ ending in Zr, Si at 0.8 Å, Si at 2.3 Å, which ranks 0.91 J/m² behind: contact potential +0.93 eV and work of separation 4.10 J/m², with a bare work function of 4.15 eV for ZrSi₂ and W–Si nearest across (its joined cell's furthest atom, of Si, moved 1.52 Å; less sure, for a rearranged joined cell and a rearranged bare slab)", "another pair of endings ties with the first, in this ranking or in the potential's alone, so its values could have come first"], "bonding": "shortest distance across 2.49 Å (W–Si, the film's atom first); contacts within 1.17 times their covalent radii and 0.7 Å of both atoms' shortest: W–Si 46.0 per nm² at 2.49–3.18 Å", "structure": {"cell_A": [[3.664, 3.682, 0.0], [-10.991, 7.364, 0.0], [0.0, 0.0, 40.32]], "symbols": "Zr Si Si Zr Si Si Zr Si Si Zr Si Si Zr Si Si Zr Si Si Zr Si Si Zr Si Si Zr Si Si Zr Si Si Zr Si Si Zr Si Si Zr Si Si Zr Si Si Zr Si Si Zr Si Si Zr Si Si Zr Si Si Zr Si Si Zr Si Si W W W W W W W W W W W W W W W W W W W W W W W W W W W W W W W W W W W W W W W W W W W W W W W W W W W W W W W W W W W W", "substrate_atoms": 60, "positions_from_the_learned_potential_A": [[-4.58, 7.36, 7.23], [-6.41, 9.2, 7.57], [-4.58, 9.2, 9.25], [-6.41, 7.36, 10.16], [-6.41, 9.21, 12.27], [-4.58, 7.36, 12.27], [-8.24, 5.52, 14.41], [-6.41, 7.36, 15.21], [-8.25, 7.34, 16.73], [-6.44, 9.19, 17.47], [-9.73, 7.28, 19.57], [-4.73, 8.79, 19.59], [-0.92, 3.68, 7.23], [-2.75, 5.52, 7.57], [-0.92, 5.52, 9.25], [-2.75, 3.68, 10.16], [-2.75, 5.52, 12.27], [-0.92, 3.68, 12.27], [-0.92, 5.52, 14.41], [-2.75, 3.68, 15.21], [-4.58, 3.67, 16.73], [-2.77, 5.51, 17.54], [-2.71, 7.21, 19.67], [-0.88, 5.58, 19.56], [-4.58, 3.68, 7.23], [-6.41, 5.52, 7.57], [-4.58, 5.52, 9.25], [-2.75, 7.36, 10.16], [-6.41, 5.52, 12.27], [-4.58, 3.68, 12.27], [-4.58, 5.52, 14.41], [-2.75, 7.36, 15.21], [-4.61, 7.32, 16.74], [-6.47, 5.46, 17.58], [-6.92, 7.31, 19.71], [-4.8, 5.49, 19.82], [-8.25, 7.36, 7.23], [0.91, 1.84, 7.57], [-8.24, 9.2, 9.25], [-10.08, 7.36, 10.16], [0.92, 1.84, 12.27], [-8.24, 7.36, 12.27], [-8.24, 9.21, 14.41], [-10.07, 7.36, 15.21], [2.78, 3.74, 16.74], [0.98, 1.9, 17.55], [0.94, 3.93, 19.66], [-8.16, 9.61, 19.63], [2.74, 3.68, 7.23], [0.91, 5.52, 7.57], [-0.92, 1.84, 9.25], [0.91, 3.68, 10.16], [0.92, 5.52, 12.27], [2.75, 3.68, 12.27], [-0.92, 1.84, 14.41], [0.92, 3.68, 15.21], [-0.9, 3.72, 16.73], [-2.7, 1.88, 17.52], [-2.68, 3.71, 19.74], [-0.56, 1.94, 19.82], [-1.92, 6.34, 33.09], [-3.39, 5.79, 30.9], [-1.93, 6.34, 28.63], [-3.39, 5.78, 26.35], [-1.92, 6.33, 24.08], [-3.34, 5.8, 21.84], [0.28, 4.86, 33.09], [-1.19, 4.31, 30.9], [0.27, 4.86, 28.63], [-1.2, 4.31, 26.35], [0.25, 4.86, 24.08], [-1.17, 4.26, 21.74], [2.48, 3.39, 33.09], [1.01, 2.84, 30.9], [2.47, 3.39, 28.63], [1.0, 2.83, 26.36], [2.45, 3.38, 24.12], [1.02, 2.79, 21.88], [-6.31, 9.28, 33.09], [-7.79, 8.73, 30.9], [-6.32, 9.28, 28.63], [-7.79, 8.73, 26.37], [-6.31, 9.29, 24.1], [-7.78, 8.7, 21.9], [-4.12, 7.81, 33.09], [-5.59, 7.26, 30.9], [-4.13, 7.81, 28.63], [-5.58, 7.26, 26.36], [-4.1, 7.83, 24.1], [-5.53, 7.3, 21.78], [-4.85, 5.23, 33.09], [-6.32, 4.68, 30.9], [-4.86, 5.23, 28.63], [-6.32, 4.68, 26.36], [-4.84, 5.24, 24.07], [-6.32, 4.73, 21.88], [-2.65, 3.76, 33.09], [-4.12, 3.21, 30.9], [-2.66, 3.76, 28.63], [-4.13, 3.21, 26.35], [-2.66, 3.75, 24.06], [-4.16, 3.23, 21.74], [-0.45, 2.29, 33.09], [-1.92, 1.73, 30.9], [-0.46, 2.29, 28.63], [-1.94, 1.73, 26.36], [-0.48, 2.27, 24.08], [-1.98, 1.7, 21.84], [-9.25, 8.18, 33.09], [-10.72, 7.63, 30.9], [-9.26, 8.18, 28.63], [-10.73, 7.62, 26.37], [-9.26, 8.17, 24.11], [0.22, 0.24, 21.82], [-7.05, 6.71, 33.09], [-8.52, 6.15, 30.9], [-7.06, 6.71, 28.63], [-8.52, 6.16, 26.37], [-7.03, 6.72, 24.11], [-8.51, 6.22, 21.83]], "relaxed_positions_A": [[-4.58, 7.36, 7.23], [-6.41, 9.2, 7.57], [-4.58, 9.2, 9.25], [-6.41, 7.36, 10.16], [-6.41, 9.21, 12.27], [-4.58, 7.36, 12.27], [-8.24, 5.52, 14.41], [-6.41, 7.36, 15.21], [-8.25, 7.35, 16.75], [-6.43, 9.2, 17.46], [-9.76, 7.3, 19.61], [-4.75, 8.83, 19.62], [-0.92, 3.68, 7.23], [-2.75, 5.52, 7.57], [-0.92, 5.52, 9.25], [-2.75, 3.68, 10.16], [-2.75, 5.52, 12.27], [-0.92, 3.68, 12.27], [-0.92, 5.52, 14.41], [-2.75, 3.68, 15.21], [-4.59, 3.67, 16.75], [-2.76, 5.51, 17.58], [-2.79, 7.22, 19.73], [-0.89, 5.58, 19.62], [-4.58, 3.68, 7.23], [-6.41, 5.52, 7.57], [-4.58, 5.52, 9.25], [-2.75, 7.36, 10.16], [-6.41, 5.52, 12.27], [-4.58, 3.68, 12.27], [-4.58, 5.52, 14.41], [-2.75, 7.36, 15.21], [-4.61, 7.31, 16.75], [-6.48, 5.45, 17.59], [-6.88, 7.3, 19.74], [-4.86, 5.49, 19.88], [-8.25, 7.36, 7.23], [0.91, 1.84, 7.57], [-8.24, 9.2, 9.25], [-10.08, 7.36, 10.16], [0.92, 1.84, 12.27], [-8.24, 7.36, 12.27], [-8.24, 9.21, 14.41], [-10.07, 7.36, 15.21], [2.78, 3.74, 16.75], [0.98, 1.9, 17.56], [0.97, 3.91, 19.71], [-8.16, 9.53, 19.65], [2.74, 3.68, 7.23], [0.91, 5.52, 7.57], [-0.92, 1.84, 9.25], [0.91, 3.68, 10.16], [0.92, 5.52, 12.27], [2.75, 3.68, 12.27], [-0.92, 1.84, 14.41], [0.92, 3.68, 15.21], [-0.9, 3.72, 16.75], [-2.72, 1.87, 17.55], [-2.69, 3.72, 19.82], [-0.48, 1.9, 19.9], [-1.91, 6.33, 33.18], [-3.38, 5.78, 30.98], [-1.92, 6.33, 28.72], [-3.38, 5.77, 26.44], [-1.91, 6.32, 24.17], [-3.35, 5.8, 21.9], [0.29, 4.86, 33.18], [-1.18, 4.3, 30.98], [0.28, 4.86, 28.72], [-1.19, 4.3, 26.44], [0.26, 4.85, 24.17], [-1.16, 4.28, 21.84], [2.48, 3.38, 33.18], [1.01, 2.83, 30.98], [2.47, 3.38, 28.72], [1.0, 2.83, 26.45], [2.46, 3.37, 24.2], [1.02, 2.78, 21.96], [-6.31, 9.27, 33.18], [-7.78, 8.72, 30.98], [-6.32, 9.27, 28.72], [-7.78, 8.72, 26.45], [-6.31, 9.28, 24.18], [-7.77, 8.69, 21.96], [-4.11, 7.8, 33.18], [-5.58, 7.25, 30.98], [-4.12, 7.8, 28.72], [-5.58, 7.25, 26.44], [-4.11, 7.82, 24.18], [-5.52, 7.3, 21.85], [-4.84, 5.22, 33.18], [-6.31, 4.67, 30.98], [-4.85, 5.22, 28.72], [-6.31, 4.67, 26.44], [-4.84, 5.24, 24.15], [-6.32, 4.72, 21.98], [-2.64, 3.75, 33.18], [-4.12, 3.2, 30.98], [-2.65, 3.75, 28.72], [-4.12, 3.2, 26.43], [-2.66, 3.74, 24.14], [-4.17, 3.2, 21.84], [-0.45, 2.28, 33.18], [-1.92, 1.73, 30.98], [-0.46, 2.28, 28.72], [-1.93, 1.73, 26.44], [-0.48, 2.26, 24.16], [-1.98, 1.69, 21.9], [-9.24, 8.17, 33.18], [-10.71, 7.62, 30.98], [-9.25, 8.17, 28.72], [-10.72, 7.62, 26.45], [-9.26, 8.16, 24.19], [0.22, 0.23, 21.9], [-7.04, 6.7, 33.18], [-8.51, 6.14, 30.98], [-7.05, 6.7, 28.72], [-8.51, 6.14, 26.45], [-7.04, 6.71, 24.19], [-8.52, 6.2, 21.9]], "largest_force_eV_per_A": 0.032}, "run_times": ["structure search with the learned potential PET-MAD and D3 (120 atoms): 95 s on 16 vCPUs (Intel Xeon).", "r²SCAN+rVV10 relaxation of a slab in our DFT code, 7 runs (60 to 120 atoms): 39 to 519 s each on 16 vCPUs (AMD EPYC, Intel Xeon).", "r²SCAN+rVV10 single point of a slab in our DFT code, 7 runs (60 to 120 atoms): 21 to 291 s each on 16 vCPUs (AMD EPYC, Intel Xeon)."]}